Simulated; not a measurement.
{"formula": "VFeZn", "space_group": "P3m1", "property": "electric field gradients and quadrupole couplings", "method": {"name": "r²SCAN", "program": "dft", "known_error": "In our tests on 74 crystals, none a known magnet or with a U, 83 quadrupole couplings lay typically 10% from the measured ones, but small ones can be far off, and in four salts with nearly degenerate d orbitals Fe's Mössbauer splittings were mostly 1.6 to 3 times too large."}, "notes": ["The gradients are for atoms at rest. Vzz is the tensor's principal value of largest size. A coupling is the size of eQVzz/h, for the isotope's tabulated quadrupole moment Q (Stone, IAEA, INDC(NDS)-0833, 2021).", "The gradients are those of the magnetic state, whose order, uneven filling of the orbitals or slight distortion can give a site a gradient or an asymmetry that the structure's symmetry forbids. Where it makes a site's atoms differ, the largest is given. An NQR line leaves out the hyperfine field of that order, which would split it.", "The remaining notes are on the crystal's structure and ground state.", "r²SCAN puts the magnetic metals Cr, Fe and Co too low in energy beside many of their compounds, so one that has been made can seem unstable, most of all where that element is among its competing phases.", "r²SCAN can give a metal moments that are too large, or that the real one lacks, and can choose the wrong order."], "caution": "Some of these results are doubtful; see the notes after them.", "structure": {"cell": {"a": 4.188, "c": 2.509}, "sites": [["V", "1a", 0, 0, 0], ["Fe", "1b", "1/3", "2/3", 0.2702], ["Zn", "1c", "2/3", "1/3", 0.5793]], "relaxed_in": "r²SCAN", "starting_structure": "a calculated one from the Alexandria database"}, "values": {"sites": {"V": {"Vzz_1e21_V_per_m2": 0.32, "asymmetry": 0.0, "Vzz_axis": "along c (towards a neighbouring V)", "isotope": "51V", "quadrupole_coupling_size_MHz": 0.402, "highest_NQR_line_MHz": 0.086}, "Fe": {"Vzz_1e21_V_per_m2": -0.97, "asymmetry": 0.0}, "Zn": {"Vzz_1e21_V_per_m2": 3.64, "asymmetry": 0.0, "isotope": "67Zn", "quadrupole_coupling_size_MHz": 10.7, "highest_NQR_line_MHz": 3.22}}}, "ground_state": {"method": "r²SCAN", "program": "dft", "energy_above_hull_meV_per_atom": 94, "magnetic_order": "ferrimagnetic"}, "notes_on_the_results": {"notes": ["By Löwdin's projections, V's d orbitals hold 4.15 electrons, and dxy + dx²−y² − (dxz + dyz)/2 − dz² is −0.10, with z along the axis of Vzz. These counts move charge from anions to cations, so they compare only between sites with like neighbours, and to about 0.03 electron. A positive imbalance makes Vzz more positive, but uneven p orbitals, which aren't counted, often outweigh it.", "At Fe and Zn, a coarser mesh of k-points may change the gradient by up to a quarter, or by 0.04 × 10²¹ V/m² where it is small."]}, "run_times": {"this_property": ["r²SCAN single point with electric field gradients, 2 runs (3 atoms, spin-polarised): 62 s (11,979 k-points) and 3.1 min (26,244 k-points) on 16 vCPUs (Intel Xeon).", "r²SCAN single point (3 atoms, 6,318 k-points, spin-polarised): 3.4 min on 4 vCPUs (Intel Xeon).", "Together these used 80 vCPU-minutes."]}}